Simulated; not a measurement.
{"material": "Ti₂AlN on AlN(0001)", "family": "contacts to nitride semiconductors", "design": {"semiconductor": "AlN", "face": "(0001)", "contact": "Ti2AlN"}, "name": "Ti₂AlN on AlN(0001)", "semiconductor": "AlN", "semiconductor_face": "(0001)", "contact": "Ti2AlN", "contact_structure": "MAX phase", "contact_space_group": "P6_3/mmc", "spin": "none, so any magnetic order is left out", "terminating_element": null, "segregated_element": null, "method": "Periodic cells of alternating semiconductor and contact, each with two interfaces and its own orientation of the contact, which takes the strain. The learned potential PET-MAD chose each cell's endings and arrangement. Our DFT code then relaxed all but the semiconductor's middle in r²SCAN (PAW, 480 eV). A barrier joins r²SCAN's Fermi level to the bulk's HSE06 band edges through the electrostatic potential in that middle, with spin–orbit coupling in the valence edge. It is the named face's, and the interface energy is the mean of that face's and the opposite one's. The interface energy is against the bulk semiconductor and the strained contact, whose strain energy is the learned potential's, at the chemical potentials given, which are in the middle of any range that is left free, and against the pure element for any added atoms. That with no reservoir has each cell at the potentials that favour it least, of those that the two crystals allow. A relaxation has settled once its forces are under 0.12 eV/Å and the next step promises under 0.03 eV, or once they are under 0.35 eV/Å and two steps have gained under 0.03 eV.", "check_against_measurements": {"summary": "This method failed its comparison with measurements on such contacts. Against published electron barriers of 13 contacts on GaN and AlN, it was 1.16 eV off (root mean square), though studies of n-type and p-type layers differ by more than that among themselves. Within one study, the difference between two contacts was 1.00 eV off, which is worse than the 0.42 eV of predicting none. AlGaN₂, BN, most compounds and interface energies are unchecked. That comparison came before the search was made to favour stoichiometric faces, and a rerun of most of its cases was still worse than predicting none. The calculated gaps of GaN and AlN are 3.15 and 5.61 eV, against a measured 3.43 (Liu et al., MRS Proceedings) and 6.02 (Physical Review B 82, 075208, 2010). So these values are this method's, and aren't known to be a real contact's.", "properties": {}}, "notes": ["on this polar face the barrier is rough, as the potential's slope in the semiconductor's middle is followed in a straight line to the face", "every interface is clean and at 0 K; the search lets the outer 3 to 4 Å of each crystal mix, which for a reactive metal can take up most or all of the contact, as that may be only 11 Å thick", "the search is short and can miss the lowest arrangement, and the barriers have no image lowering or band bending", "the k-mesh is shifted to leave out the zone's centre, so states at a band's very edge aren't sampled; a negative barrier means that the Fermi level lies in the band, and its size is rough", "VASP supplied the band edges' small steps from the k-mesh to the true extrema, and the spin–orbit shift", "the search could add or remove outer atoms, so the element that meets the contact needn't be the one that usually ends this face"], "caution": "Some of these results are doubtful; see the notes after them.", "electron_barrier_eV": 3.88, "hole_barrier_eV": 1.73, "hse06_band_gap_eV": 5.61, "interface_energy_J_per_m2": -0.83, "interface_energy_with_no_reservoir_J_per_m2": 2.82, "values_are": "means over the cells", "cells_without_a_result": 0, "barrier_standard_error_eV": 0.27, "barrier_standard_error_is": "from the 0.27 eV by which such a contact's cells usually scatter", "chemical_potentials_against_the_elements_eV": {"Al": -1.63, "N": -1.63, "Ti": -0.96}, "cells": [{"contact_face": "(0001)", "contact_strains_percent": [4.3, 4.3], "area_angstrom2": 25.1, "formula": "Al32N39Ti19", "electron_barrier_eV": 3.88, "hole_barrier_eV": 1.73, "interface_energy_J_per_m2": -0.83, "rough_electron_barrier_at_the_opposite_face_eV": 0.21, "k_mesh": [6, 6, 1], "largest_force_eV_per_angstrom": 0.126, "relaxation_settled": true, "thickest_mixed_layer_angstrom": 0.6, "contact_atoms": 34, "contact_atoms_over_3.6_angstrom_from_the_semiconductors": 18, "structure_from_the_learned_potential": {"lattice_angstrom": [[0.0, 5.38, 0.0], [-4.659, -2.69, 0.0], [1.546, 0.894, 40.724]], "species": ["Ti", "Ti", "Ti", "N", "N", "N", "Ti", "Ti", "Ti", "N", "N", "N", "Ti", "Al", "Al", "N", "N", "N", "Al", "Al", "Al", "N", "N", "N", "Al", "Al", "Al", "N", "N", "N", "Al", "Al", "Al", "N", "N", "N", "Al", "Al", "Al", "N", "N", "N", "Al", "Al", "Al", "N", "N", "N", "Al", "Al", "Al", "N", "N", "N", "Al", "Al", "Al", "N", "N", "N", "Al", "Al", "Al", "N", "N", "N", "Ti", "Ti", "Ti", "N", "N", "N", "Ti", "Ti", "Ti", "Al", "Al", "Al", "Ti", "Ti", "Ti", "N", "N", "N", "Ti", "Ti", "Ti", "Al", "Al", "Al"], "cartesian_positions_angstrom": [[-1.552, 2.687, -14.169], [-3.107, -0.006, -14.168], [-0.003, -0.002, -14.168], [-3.106, 1.791, -13.117], [-1.552, -0.899, -13.082], [0.0, 1.79, -13.082], [-4.647, 0.9, -11.966], [-3.103, 3.57, -11.966], [-1.565, 0.903, -11.965], [-1.485, 2.727, -10.493], [-0.062, 0.037, -10.49], [-3.104, -0.077, -10.491], [-3.102, 1.793, -9.708], [-1.55, -0.897, -9.695], [-4.656, -0.898, -9.695], [-4.659, -0.898, -7.838], [-1.553, 4.482, -7.838], [-3.106, 1.792, -7.743], [-3.106, -0.013, -7.156], [-0.01, 0.004, -7.156], [-1.544, 2.694, -7.155], [-3.106, -0.01, -5.296], [-0.008, 0.004, -5.296], [-1.546, 2.694, -5.296], [-0.0, 1.793, -4.65], [-1.553, 4.483, -4.65], [-3.106, 1.793, -4.664], [0.0, 1.793, -2.781], [-1.553, 4.483, -2.781], [-3.106, 1.793, -2.781], [-3.106, 0.0, -2.193], [0.0, 0.0, -2.193], [-1.553, 2.69, -2.193], [-3.106, 0.0, -0.294], [0.0, 0.0, -0.294], [-1.553, 2.69, -0.294], [0.0, 1.793, 0.294], [-1.553, 4.483, 0.294], [-3.106, 1.793, 0.294], [0.0, 1.793, 2.193], [-1.553, 4.483, 2.193], [-3.106, 1.793, 2.193], [-3.106, 0.0, 2.781], [0.0, 0.0, 2.781], [-1.553, 2.69, 2.781], [-3.106, 0.0, 4.681], [-0.0, 0.0, 4.681], [-1.553, 2.69, 4.681], [-0.0, 1.794, 5.27], [-1.553, 4.483, 5.27], [-3.106, 1.793, 5.27], [-1.553, 4.485, 7.173], [-3.105, 1.795, 7.173], [0.0, 1.794, 7.173], [0.0, 5.381, 7.758], [-1.552, 2.692, 7.758], [-3.106, 0.002, 7.758], [-4.658, 2.691, 9.664], [-1.553, 2.691, 9.664], [-3.105, 0.001, 9.664], [-3.106, 1.795, 10.246], [-4.658, -0.895, 10.246], [-1.553, 4.484, 10.246], [-1.554, 4.482, 12.153], [-3.107, 1.792, 12.153], [-0.001, 1.792, 12.153], [-0.001, 3.586, 13.102], [-1.554, 0.896, 13.102], [-3.107, -1.794, 13.102], [-0.004, 5.377, 14.433], [-1.557, 2.687, 14.433], [-3.11, -0.003, 14.433], [-3.111, 1.789, 15.518], [-0.005, 1.789, 15.518], [-1.558, 4.479, 15.518], [-3.109, -1.796, 17.714], [-0.003, 3.584, 17.714], [-1.556, 0.894, 17.714], [-1.557, 4.477, 19.924], [-3.11, 1.787, 19.924], [-0.004, 1.787, 19.924], [-3.112, -0.005, 21.029], [-0.006, 5.374, 21.029], [-1.559, 2.684, 21.029], [-3.111, 3.58, 22.138], [-0.005, 3.58, 22.138], [-1.558, 0.89, 22.138], [-1.559, 4.479, 24.344], [-3.113, 1.788, 24.344], [-0.006, 1.788, 24.344]]}, "structure_relaxed_in_r2scan": {"lattice_angstrom": [[0.0, 5.38, 0.0], [-4.659, -2.69, 0.0], [1.548, 0.894, 40.722]], "species": ["Ti", "Ti", "Ti", "N", "N", "N", "Ti", "Ti", "Ti", "N", "N", "N", "Ti", "Al", "Al", "N", "N", "N", "Al", "Al", "Al", "N", "N", "N", "Al", "Al", "Al", "N", "N", "N", "Al", "Al", "Al", "N", "N", "N", "Al", "Al", "Al", "N", "N", "N", "Al", "Al", "Al", "N", "N", "N", "Al", "Al", "Al", "N", "N", "N", "Al", "Al", "Al", "N", "N", "N", "Al", "Al", "Al", "N", "N", "N", "Ti", "Ti", "Ti", "N", "N", "N", "Ti", "Ti", "Ti", "Al", "Al", "Al", "Ti", "Ti", "Ti", "N", "N", "N", "Ti", "Ti", "Ti", "Al", "Al", "Al"], "cartesian_positions_angstrom": [[-1.551, 2.691, -14.105], [-3.106, -0.002, -14.105], [-0.003, 0.002, -14.111], [-3.106, 1.793, -13.063], [-1.555, -0.897, -13.055], [-0.001, 1.795, -13.055], [-4.657, 0.9, -11.937], [-3.108, 3.583, -11.937], [-1.557, 0.899, -11.926], [-1.442, 2.755, -10.433], [-0.111, 0.064, -10.435], [-3.106, -0.129, -10.433], [-3.104, 1.792, -9.788], [-1.553, -0.897, -9.676], [-4.659, -0.897, -9.676], [-4.658, -0.897, -7.798], [-1.552, 4.482, -7.798], [-3.105, 1.793, -7.741], [-3.105, -0.001, -7.166], [0.001, -0.0, -7.166], [-1.552, 2.689, -7.166], [-3.106, -0.006, -5.283], [-0.005, 0.003, -5.283], [-1.547, 2.693, -5.283], [0.0, 1.793, -4.663], [-1.553, 4.483, -4.663], [-3.106, 1.793, -4.674], [0.0, 1.793, -2.781], [-1.553, 4.483, -2.781], [-3.106, 1.793, -2.781], [-3.106, 0.0, -2.193], [0.0, 0.0, -2.193], [-1.553, 2.69, -2.193], [-3.106, 0.0, -0.294], [0.0, 0.0, -0.294], [-1.553, 2.69, -0.294], [0.0, 1.793, 0.294], [-1.553, 4.483, 0.294], [-3.106, 1.793, 0.294], [0.0, 1.793, 2.193], [-1.553, 4.483, 2.193], [-3.106, 1.793, 2.193], [-3.106, 0.0, 2.781], [0.0, 0.0, 2.781], [-1.553, 2.69, 2.781], [-3.107, -0.0, 4.669], [-0.002, 0.0, 4.669], [-1.555, 2.69, 4.669], [-0.002, 1.793, 5.279], [-1.554, 4.483, 5.279], [-3.108, 1.793, 5.279], [-1.556, 4.483, 7.166], [-3.109, 1.793, 7.166], [-0.003, 1.793, 7.166], [-0.003, 5.38, 7.775], [-1.556, 2.69, 7.775], [-3.109, -0.0, 7.775], [-4.663, 2.689, 9.663], [-1.557, 2.69, 9.663], [-3.11, -0.0, 9.663], [-3.11, 1.793, 10.266], [-4.663, -0.897, 10.266], [-1.558, 4.483, 10.266], [-1.558, 4.482, 12.153], [-3.11, 1.792, 12.153], [-0.004, 1.792, 12.153], [0.009, 3.578, 13.129], [-1.544, 0.887, 13.129], [-3.097, -1.802, 13.13], [-0.004, 5.378, 14.433], [-1.556, 2.688, 14.433], [-3.11, -0.002, 14.433], [-3.108, 1.79, 15.538], [-0.003, 1.79, 15.538], [-1.555, 4.48, 15.538], [-3.108, -1.797, 17.723], [-0.003, 3.583, 17.723], [-1.556, 0.894, 17.723], [-1.559, 4.48, 19.942], [-3.111, 1.792, 19.942], [-0.005, 1.791, 19.941], [-3.11, -0.004, 21.053], [-0.004, 5.377, 21.053], [-1.558, 2.687, 21.057], [-3.11, 3.584, 22.171], [-0.001, 3.583, 22.168], [-1.555, 0.891, 22.168], [-1.56, 4.478, 24.374], [-3.11, 1.794, 24.374], [-0.006, 1.791, 24.376]]}}], "notes_on_the_results": {"notes": ["a negative interface energy may mean that the two crystals gain by reacting, or may come from where a free chemical potential was put in its range. The barrier is that of the arrangements found, and another search could give a different one", "the search could add or remove atoms at the chemical potentials given, as if from a reservoir, and the interface energy includes what that gained; had the two crystals been their only source, with pure elements left over, the same cells would give 2.82 J/m², or less if those elements reacted in turn"]}, "run_times": ["structure search with the learned potential PET-MAD, 2 runs (90 to 238 atoms): 535 to 1,052 s each on 16 vCPUs (AMD EPYC).", "r²SCAN relaxation in our DFT code (90 atoms): 168 s on 16 vCPUs (AMD EPYC).", "r²SCAN single point in our DFT code (90 atoms): 269 s on 16 vCPUs (AMD EPYC)."]}